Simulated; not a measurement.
{"formula": "Lu3NiGa5", "space_group": "P-62m", "property": "Bader charges", "method": {"name": "r²SCAN, with Bader's analysis of the density", "program": "our DFT code", "known_error": "In our tests on over 100 crystals, our DFT code's and VASP's mean charges of an element differed by 0.01 e in the median, and by about 0.3 e at most, in perchlorates, where our DFT code's match a calculation with all the electrons."}, "notes": ["Sites are numbered by element in the order of the structure's list, and are given only where an element's atoms differ by 0.05 e or more.", "A Bader charge is not an oxidation state: in a salt it's usually smaller, and in an alloy it also counts how the atoms share the space.", "Our own script averages the atoms' charges, and gives any maximum of the density on a bond between two like atoms of a non-metal or metalloid to those atoms.", "Electrons between the atoms, as in an electride, count as an atom's unless the density has a maximum there."], "structure": {"cell": {"a": 6.722, "c": 4.126}, "sites": [["Lu", "3f", 0.408, 0, 0], ["Ni", "1a", 0, 0, 0], ["Ga", "2d", "1/3", "2/3", 0.5], ["Ga", "3g", 0.764, 0, 0.5]], "relaxed_in": "r²SCAN", "starting_structure": "a calculated one from the Materials Project"}, "values": {"mean_charges_e": {"Lu": 1.52, "Ni": -0.9, "Ga": -0.73}, "charges_of_unlike_sites_e": {"Ga1": -1.26, "Ga2": -0.38}, "mean_basin_volumes_Å3": {"Lu": 15.2, "Ni": 16.6, "Ga": 19.9}}, "ground_state": {"method": "r²SCAN", "program": "our DFT code", "energy_above_hull_meV_per_atom": 0, "magnetic_order": "none"}, "run_times": {"this_property": ["Our DFT code, r²SCAN single point with Bader charges (9 atoms, 768 k-points): 59 s on 4 vCPUs (AMD EPYC)."]}}